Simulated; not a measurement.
{"series": "Core levels after adsorption of AlMe2(OiPr) on amorphous SiO₂", "what_changes": "how the surface is ended", "about": "These values are gathered from the members' own records, and the series may have further members that aren't given here. A pair of members is compared in the methods that have both. The methods disagree on it if two put it in opposite orders, each by more than any stated margin, and it's otherwise too close to tell if one is within that margin. Signs are counted likewise. A percentage is null where the mean size is within the margin. Agreement between methods doesn't show that they're right.", "quantities": [{"quantity": "Al 2p3/2 binding energy from the clean face's vacuum level, in eV", "methods_and_checks": ["Plane-wave PAW DFT in VASP 6.6.1, as the difference of total energies with and without a core hole, corrected on a surface for the hole's periodic images. Each functional takes the same structure, which r²SCAN+rVV10 in our DFT code relaxed, mostly from a learned potential's proposal. Each element's binding energies are tied to one measured line, so the functionals' agreement on their size shows little, and it's their changes between members that test them. The runs have a frozen core, and on our test molecules r²SCAN's 2p shifts of Al, Si, P and S were on average 6 to 7% larger than all-electron PySCF's, by up to 0.6 eV, and some metals' were off by as large a share or more. A small shift whose initial- and final-state parts nearly cancel can be off by a larger one. A member with unlike atoms of an element gives the sort that its note names. Unless the quantity names an element, that atom can be of another element from one member to the next, as the one that binds comes first. Outside metals each face has its own zero, its vacuum level, so a change of binding energy between faces includes that of their potentials, and spectra wouldn't show it as it stands. Members can differ in their site and coverage, and their own records have the known errors."], "members": [{"member": "amorphous SiO₂ with 4.1 Si–CH₃ per nm²", "note": "2p3/2 of Al in AlMe2(OiPr), bonded to O and 2 C, and to O of the surface; its sort is unchecked against measurements", "r²SCAN": 78.54, "HSE06": 78.48, "PBEsol": 78.38}, {"member": "amorphous SiO₂ with 4.1 OH per nm²", "note": "2p3/2 of Al in AlMe2(OiPr), bonded to O and 2 C, and to O of the surface; its sort is unchecked against measurements", "r²SCAN": 79.18, "HSE06": 79.14, "PBEsol": 79.04}, {"member": "dried amorphous SiO₂, with strained, exposed Si and 1.4 free OH per nm²", "note": "2p3/2 of Al in AlMe2(OiPr), bonded to O and 2 C, and to O of the surface; its sort is unchecked against measurements", "r²SCAN": 79.82, "HSE06": 79.79, "PBEsol": 79.68}], "agreement": {"margin": 0.1, "all methods": {"on_each_member's_sign": {"agree": 3, "disagree": 0}, "on_each_pair's_order": {"agree": 3, "disagree": 0}}, "HSE06 against r²SCAN": {"on_each_member's_sign": {"agree": 3, "disagree": 0}, "on_each_pair's_order": {"agree": 3, "disagree": 0}, "mean_difference": -0.0433, "mean_absolute_difference_as_percent_of_the_mean_size": 0.1, "mean_absolute_difference_in_changes_between_members_as_percent_of_their_mean_size": 2.3}, "PBEsol against r²SCAN": {"on_each_member's_sign": {"agree": 3, "disagree": 0}, "on_each_pair's_order": {"agree": 3, "disagree": 0}, "mean_difference": -0.147, "mean_absolute_difference_as_percent_of_the_mean_size": 0.2, "mean_absolute_difference_in_changes_between_members_as_percent_of_their_mean_size": 1.6}}}, {"quantity": "shift from free AlMe2(OiPr)'s Al bonded to O and 2 C, in eV", "methods_and_checks": ["Plane-wave PAW DFT in VASP 6.6.1, as the difference of total energies with and without a core hole, corrected on a surface for the hole's periodic images. Each functional takes the same structure, which r²SCAN+rVV10 in our DFT code relaxed, mostly from a learned potential's proposal. Each element's binding energies are tied to one measured line, so the functionals' agreement on their size shows little, and it's their changes between members that test them. The runs have a frozen core, and on our test molecules r²SCAN's 2p shifts of Al, Si, P and S were on average 6 to 7% larger than all-electron PySCF's, by up to 0.6 eV, and some metals' were off by as large a share or more. A small shift whose initial- and final-state parts nearly cancel can be off by a larger one. A member with unlike atoms of an element gives the sort that its note names. Unless the quantity names an element, that atom can be of another element from one member to the next, as the one that binds comes first. Outside metals each face has its own zero, its vacuum level, so a change of binding energy between faces includes that of their potentials, and spectra wouldn't show it as it stands. Members can differ in their site and coverage, and their own records have the known errors."], "members": [{"member": "amorphous SiO₂ with 4.1 Si–CH₃ per nm²", "note": "2p3/2 of Al in AlMe2(OiPr), bonded to O and 2 C, and to O of the surface; counted from free AlMe2(OiPr)'s Al bonded to O and 2 C; its sort is unchecked against measurements", "r²SCAN": -0.9, "HSE06": -0.95, "PBEsol": -0.99}, {"member": "amorphous SiO₂ with 4.1 OH per nm²", "note": "2p3/2 of Al in AlMe2(OiPr), bonded to O and 2 C, and to O of the surface; counted from free AlMe2(OiPr)'s Al bonded to O and 2 C; its sort is unchecked against measurements", "r²SCAN": -0.26, "HSE06": -0.29, "PBEsol": -0.33}, {"member": "dried amorphous SiO₂, with strained, exposed Si and 1.4 free OH per nm²", "note": "2p3/2 of Al in AlMe2(OiPr), bonded to O and 2 C, and to O of the surface; counted from free AlMe2(OiPr)'s Al bonded to O and 2 C; its sort is unchecked against measurements", "r²SCAN": 0.38, "HSE06": 0.36, "PBEsol": 0.31}], "agreement": {"margin": 0.1, "all methods": {"on_each_member's_sign": {"agree": 3, "disagree": 0}, "on_each_pair's_order": {"agree": 3, "disagree": 0}}, "HSE06 against r²SCAN": {"on_each_member's_sign": {"agree": 3, "disagree": 0}, "on_each_pair's_order": {"agree": 3, "disagree": 0}, "mean_difference": -0.0333, "mean_absolute_difference_as_percent_of_the_mean_size": 6.5, "mean_absolute_difference_in_changes_between_members_as_percent_of_their_mean_size": 2.3}, "PBEsol against r²SCAN": {"on_each_member's_sign": {"agree": 3, "disagree": 0}, "on_each_pair's_order": {"agree": 3, "disagree": 0}, "mean_difference": -0.0767, "mean_absolute_difference_as_percent_of_the_mean_size": 14.9, "mean_absolute_difference_in_changes_between_members_as_percent_of_their_mean_size": 1.6}}}, {"quantity": "O 1s binding energy from the clean face's vacuum level, in eV", "methods_and_checks": ["Plane-wave PAW DFT in VASP 6.6.1, as the difference of total energies with and without a core hole, corrected on a surface for the hole's periodic images. Each functional takes the same structure, which r²SCAN+rVV10 in our DFT code relaxed, mostly from a learned potential's proposal. Each element's binding energies are tied to one measured line, so the functionals' agreement on their size shows little, and it's their changes between members that test them. The runs have a frozen core, and on our test molecules r²SCAN's 2p shifts of Al, Si, P and S were on average 6 to 7% larger than all-electron PySCF's, by up to 0.6 eV, and some metals' were off by as large a share or more. A small shift whose initial- and final-state parts nearly cancel can be off by a larger one. A member with unlike atoms of an element gives the sort that its note names. Unless the quantity names an element, that atom can be of another element from one member to the next, as the one that binds comes first. Outside metals each face has its own zero, its vacuum level, so a change of binding energy between faces includes that of their potentials, and spectra wouldn't show it as it stands. Members can differ in their site and coverage, and their own records have the known errors."], "members": [{"member": "amorphous SiO₂ with 4.1 Si–CH₃ per nm²", "note": "1s of O in AlMe2(OiPr), bonded to C and Al, and to Si of the surface; its sort is unchecked against measurements", "r²SCAN": 537.95, "HSE06": 537.93, "PBEsol": 537.96}, {"member": "amorphous SiO₂ with 4.1 OH per nm²", "note": "1s of O in AlMe2(OiPr), bonded to C and Al, and to Si of the surface; its sort is unchecked against measurements", "r²SCAN": 538.7, "HSE06": 538.7, "PBEsol": 538.73}, {"member": "dried amorphous SiO₂, with strained, exposed Si and 1.4 free OH per nm²", "note": "1s of O in AlMe2(OiPr), bonded to C and Al, and to Si of the surface; its sort is unchecked against measurements", "r²SCAN": 538.85, "HSE06": 538.85, "PBEsol": 538.89}], "agreement": {"margin": 0.1, "all methods": {"on_each_member's_sign": {"agree": 3, "disagree": 0}, "on_each_pair's_order": {"agree": 3, "disagree": 0}}, "HSE06 against r²SCAN": {"on_each_member's_sign": {"agree": 3, "disagree": 0}, "on_each_pair's_order": {"agree": 3, "disagree": 0}, "mean_difference": -0.00667, "mean_absolute_difference_as_percent_of_the_mean_size": 0.0, "mean_absolute_difference_in_changes_between_members_as_percent_of_their_mean_size": 2.2}, "PBEsol against r²SCAN": {"on_each_member's_sign": {"agree": 3, "disagree": 0}, "on_each_pair's_order": {"agree": 3, "disagree": 0}, "mean_difference": 0.0267, "mean_absolute_difference_as_percent_of_the_mean_size": 0.0, "mean_absolute_difference_in_changes_between_members_as_percent_of_their_mean_size": 3.3}}}, {"quantity": "shift from free AlMe2(OiPr)'s O bonded to C and Al, in eV", "methods_and_checks": ["Plane-wave PAW DFT in VASP 6.6.1, as the difference of total energies with and without a core hole, corrected on a surface for the hole's periodic images. Each functional takes the same structure, which r²SCAN+rVV10 in our DFT code relaxed, mostly from a learned potential's proposal. Each element's binding energies are tied to one measured line, so the functionals' agreement on their size shows little, and it's their changes between members that test them. The runs have a frozen core, and on our test molecules r²SCAN's 2p shifts of Al, Si, P and S were on average 6 to 7% larger than all-electron PySCF's, by up to 0.6 eV, and some metals' were off by as large a share or more. A small shift whose initial- and final-state parts nearly cancel can be off by a larger one. A member with unlike atoms of an element gives the sort that its note names. Unless the quantity names an element, that atom can be of another element from one member to the next, as the one that binds comes first. Outside metals each face has its own zero, its vacuum level, so a change of binding energy between faces includes that of their potentials, and spectra wouldn't show it as it stands. Members can differ in their site and coverage, and their own records have the known errors."], "members": [{"member": "amorphous SiO₂ with 4.1 Si–CH₃ per nm²", "note": "1s of O in AlMe2(OiPr), bonded to C and Al, and to Si of the surface; counted from free AlMe2(OiPr)'s O bonded to C and Al; its sort is unchecked against measurements", "r²SCAN": 1.16, "HSE06": 1.18, "PBEsol": 1.04}, {"member": "amorphous SiO₂ with 4.1 OH per nm²", "note": "1s of O in AlMe2(OiPr), bonded to C and Al, and to Si of the surface; counted from free AlMe2(OiPr)'s O bonded to C and Al; its sort is unchecked against measurements", "r²SCAN": 1.9, "HSE06": 1.96, "PBEsol": 1.81}, {"member": "dried amorphous SiO₂, with strained, exposed Si and 1.4 free OH per nm²", "note": "1s of O in AlMe2(OiPr), bonded to C and Al, and to Si of the surface; counted from free AlMe2(OiPr)'s O bonded to C and Al; its sort is unchecked against measurements", "r²SCAN": 2.05, "HSE06": 2.1, "PBEsol": 1.97}], "agreement": {"margin": 0.1, "all methods": {"on_each_member's_sign": {"agree": 3, "disagree": 0}, "on_each_pair's_order": {"agree": 3, "disagree": 0}}, "HSE06 against r²SCAN": {"on_each_member's_sign": {"agree": 3, "disagree": 0}, "on_each_pair's_order": {"agree": 3, "disagree": 0}, "mean_difference": 0.0433, "mean_absolute_difference_as_percent_of_the_mean_size": 2.5, "mean_absolute_difference_in_changes_between_members_as_percent_of_their_mean_size": 4.5}, "PBEsol against r²SCAN": {"on_each_member's_sign": {"agree": 3, "disagree": 0}, "on_each_pair's_order": {"agree": 3, "disagree": 0}, "mean_difference": -0.0967, "mean_absolute_difference_as_percent_of_the_mean_size": 5.7, "mean_absolute_difference_in_changes_between_members_as_percent_of_their_mean_size": 4.5}}}, {"quantity": "C 1s binding energy from the clean face's vacuum level, in eV", "methods_and_checks": ["Plane-wave PAW DFT in VASP 6.6.1, as the difference of total energies with and without a core hole, corrected on a surface for the hole's periodic images. Each functional takes the same structure, which r²SCAN+rVV10 in our DFT code relaxed, mostly from a learned potential's proposal. Each element's binding energies are tied to one measured line, so the functionals' agreement on their size shows little, and it's their changes between members that test them. The runs have a frozen core, and on our test molecules r²SCAN's 2p shifts of Al, Si, P and S were on average 6 to 7% larger than all-electron PySCF's, by up to 0.6 eV, and some metals' were off by as large a share or more. A small shift whose initial- and final-state parts nearly cancel can be off by a larger one. A member with unlike atoms of an element gives the sort that its note names. Unless the quantity names an element, that atom can be of another element from one member to the next, as the one that binds comes first. Outside metals each face has its own zero, its vacuum level, so a change of binding energy between faces includes that of their potentials, and spectra wouldn't show it as it stands. Members can differ in their site and coverage, and their own records have the known errors."], "members": [{"member": "amorphous SiO₂ with 4.1 Si–CH₃ per nm²", "note": "1s of C in AlMe2(OiPr), bonded to H, O and 2 C; its sort is unchecked against measurements", "r²SCAN": 291.73, "HSE06": 291.79, "PBEsol": 291.67}, {"member": "amorphous SiO₂ with 4.1 OH per nm²", "note": "1s of C in AlMe2(OiPr), bonded to 3 H and Al; its sort is unchecked against measurements", "r²SCAN": 288.9, "HSE06": 288.94, "PBEsol": 288.95}, {"member": "dried amorphous SiO₂, with strained, exposed Si and 1.4 free OH per nm²", "note": "1s of C in AlMe2(OiPr), bonded to 3 H and Al; the mean of 1 at 288.80 and 1 at 289.58 in r²SCAN; its sort is unchecked against measurements", "r²SCAN": 289.19, "HSE06": 289.23, "PBEsol": 289.25}]}, {"quantity": "shift from free AlMe2(OiPr)'s C bonded to H, O and 2 C, in eV", "methods_and_checks": ["Plane-wave PAW DFT in VASP 6.6.1, as the difference of total energies with and without a core hole, corrected on a surface for the hole's periodic images. Each functional takes the same structure, which r²SCAN+rVV10 in our DFT code relaxed, mostly from a learned potential's proposal. Each element's binding energies are tied to one measured line, so the functionals' agreement on their size shows little, and it's their changes between members that test them. The runs have a frozen core, and on our test molecules r²SCAN's 2p shifts of Al, Si, P and S were on average 6 to 7% larger than all-electron PySCF's, by up to 0.6 eV, and some metals' were off by as large a share or more. A small shift whose initial- and final-state parts nearly cancel can be off by a larger one. A member with unlike atoms of an element gives the sort that its note names. Unless the quantity names an element, that atom can be of another element from one member to the next, as the one that binds comes first. Outside metals each face has its own zero, its vacuum level, so a change of binding energy between faces includes that of their potentials, and spectra wouldn't show it as it stands. Members can differ in their site and coverage, and their own records have the known errors."], "members": [{"member": "amorphous SiO₂ with 4.1 Si–CH₃ per nm²", "note": "1s of C in AlMe2(OiPr), bonded to H, O and 2 C; counted from free AlMe2(OiPr)'s C bonded to H, O and 2 C; its sort is unchecked against measurements", "r²SCAN": -0.16, "HSE06": -0.14, "PBEsol": -0.27}, {"member": "amorphous SiO₂ with 4.1 OH per nm²", "note": "1s of C in AlMe2(OiPr), bonded to H, O and 2 C; counted from free AlMe2(OiPr)'s C bonded to H, O and 2 C; its sort is unchecked against measurements", "r²SCAN": 0.84, "HSE06": 0.9, "PBEsol": 0.76}, {"member": "dried amorphous SiO₂, with strained, exposed Si and 1.4 free OH per nm²", "note": "1s of C in AlMe2(OiPr), bonded to H, O and 2 C; counted from free AlMe2(OiPr)'s C bonded to H, O and 2 C; its sort is unchecked against measurements", "r²SCAN": 0.87, "HSE06": 0.94, "PBEsol": 0.79}], "agreement": {"margin": 0.1, "all methods": {"on_each_member's_sign": {"agree": 3, "disagree": 0}, "on_each_pair's_order": {"agree": 2, "disagree": 0, "too_close_to_tell": 1}}, "HSE06 against r²SCAN": {"on_each_member's_sign": {"agree": 3, "disagree": 0}, "on_each_pair's_order": {"agree": 2, "disagree": 0, "too_close_to_tell": 1}, "mean_difference": 0.05, "mean_absolute_difference_as_percent_of_the_mean_size": 8.0, "mean_absolute_difference_in_changes_between_members_as_percent_of_their_mean_size": 4.9}, "PBEsol against r²SCAN": {"on_each_member's_sign": {"agree": 3, "disagree": 0}, "on_each_pair's_order": {"agree": 2, "disagree": 0, "too_close_to_tell": 1}, "mean_difference": -0.09, "mean_absolute_difference_as_percent_of_the_mean_size": 14.4, "mean_absolute_difference_in_changes_between_members_as_percent_of_their_mean_size": 2.9}}}, {"quantity": "shift from free AlMe2(OiPr)'s C bonded to 3 H and Al, in eV", "methods_and_checks": ["Plane-wave PAW DFT in VASP 6.6.1, as the difference of total energies with and without a core hole, corrected on a surface for the hole's periodic images. Each functional takes the same structure, which r²SCAN+rVV10 in our DFT code relaxed, mostly from a learned potential's proposal. Each element's binding energies are tied to one measured line, so the functionals' agreement on their size shows little, and it's their changes between members that test them. The runs have a frozen core, and on our test molecules r²SCAN's 2p shifts of Al, Si, P and S were on average 6 to 7% larger than all-electron PySCF's, by up to 0.6 eV, and some metals' were off by as large a share or more. A small shift whose initial- and final-state parts nearly cancel can be off by a larger one. A member with unlike atoms of an element gives the sort that its note names. Unless the quantity names an element, that atom can be of another element from one member to the next, as the one that binds comes first. Outside metals each face has its own zero, its vacuum level, so a change of binding energy between faces includes that of their potentials, and spectra wouldn't show it as it stands. Members can differ in their site and coverage, and their own records have the known errors."], "members": [{"member": "amorphous SiO₂ with 4.1 Si–CH₃ per nm²", "note": "1s of C in AlMe2(OiPr), bonded to 3 H and Al; counted from free AlMe2(OiPr)'s C bonded to 3 H and Al; its sort is unchecked against measurements", "r²SCAN": -1.56, "HSE06": -1.58, "PBEsol": -1.62}, {"member": "amorphous SiO₂ with 4.1 OH per nm²", "note": "1s of C in AlMe2(OiPr), bonded to 3 H and Al; counted from free AlMe2(OiPr)'s C bonded to 3 H and Al; its sort is unchecked against measurements", "r²SCAN": -0.67, "HSE06": -0.68, "PBEsol": -0.73}, {"member": "dried amorphous SiO₂, with strained, exposed Si and 1.4 free OH per nm²", "note": "1s of C in AlMe2(OiPr), bonded to 3 H and Al; the mean of 1 at -0.74 and 1 at -0.04 in r²SCAN; counted from free AlMe2(OiPr)'s C bonded to 3 H and Al and free AlMe2(OiPr)'s C bonded to 3 H and Al (the one at 289.62 eV in r²SCAN, 1.95 Å from its heavy neighbour); its sort is unchecked against measurements", "r²SCAN": -0.39, "HSE06": -0.39, "PBEsol": -0.43}], "agreement": {"margin": 0.1, "all methods": {"on_each_member's_sign": {"agree": 3, "disagree": 0}, "on_each_pair's_order": {"agree": 3, "disagree": 0}}, "HSE06 against r²SCAN": {"on_each_member's_sign": {"agree": 3, "disagree": 0}, "on_each_pair's_order": {"agree": 3, "disagree": 0}, "mean_difference": -0.01, "mean_absolute_difference_as_percent_of_the_mean_size": 1.1, "mean_absolute_difference_in_changes_between_members_as_percent_of_their_mean_size": 1.7}, "PBEsol against r²SCAN": {"on_each_member's_sign": {"agree": 3, "disagree": 0}, "on_each_pair's_order": {"agree": 3, "disagree": 0}, "mean_difference": -0.0533, "mean_absolute_difference_as_percent_of_the_mean_size": 6.1, "mean_absolute_difference_in_changes_between_members_as_percent_of_their_mean_size": 1.7}}}, {"quantity": "shift from free AlMe2(OiPr)'s C bonded to 3 H and C, in eV", "methods_and_checks": ["Plane-wave PAW DFT in VASP 6.6.1, as the difference of total energies with and without a core hole, corrected on a surface for the hole's periodic images. Each functional takes the same structure, which r²SCAN+rVV10 in our DFT code relaxed, mostly from a learned potential's proposal. Each element's binding energies are tied to one measured line, so the functionals' agreement on their size shows little, and it's their changes between members that test them. The runs have a frozen core, and on our test molecules r²SCAN's 2p shifts of Al, Si, P and S were on average 6 to 7% larger than all-electron PySCF's, by up to 0.6 eV, and some metals' were off by as large a share or more. A small shift whose initial- and final-state parts nearly cancel can be off by a larger one. A member with unlike atoms of an element gives the sort that its note names. Unless the quantity names an element, that atom can be of another element from one member to the next, as the one that binds comes first. Outside metals each face has its own zero, its vacuum level, so a change of binding energy between faces includes that of their potentials, and spectra wouldn't show it as it stands. Members can differ in their site and coverage, and their own records have the known errors."], "members": [{"member": "amorphous SiO₂ with 4.1 Si–CH₃ per nm²", "note": "1s of C in AlMe2(OiPr), bonded to 3 H and C; the mean of 1 at -0.85 and 1 at -0.12 in r²SCAN; counted from free AlMe2(OiPr)'s C bonded to 3 H and C; its sort is unchecked against measurements", "r²SCAN": -0.48, "HSE06": -0.49, "PBEsol": -0.59}, {"member": "amorphous SiO₂ with 4.1 OH per nm²", "note": "1s of C in AlMe2(OiPr), bonded to 3 H and C; counted from free AlMe2(OiPr)'s C bonded to 3 H and C; its sort is unchecked against measurements", "r²SCAN": 0.27, "HSE06": 0.29, "PBEsol": 0.19}, {"member": "dried amorphous SiO₂, with strained, exposed Si and 1.4 free OH per nm²", "note": "1s of C in AlMe2(OiPr), bonded to 3 H and C; counted from free AlMe2(OiPr)'s C bonded to 3 H and C; its sort is unchecked against measurements", "r²SCAN": 0.6, "HSE06": 0.62, "PBEsol": 0.53}], "agreement": {"margin": 0.1, "all methods": {"on_each_member's_sign": {"agree": 3, "disagree": 0}, "on_each_pair's_order": {"agree": 3, "disagree": 0}}, "HSE06 against r²SCAN": {"on_each_member's_sign": {"agree": 3, "disagree": 0}, "on_each_pair's_order": {"agree": 3, "disagree": 0}, "mean_difference": 0.01, "mean_absolute_difference_as_percent_of_the_mean_size": 3.7, "mean_absolute_difference_in_changes_between_members_as_percent_of_their_mean_size": 2.8}, "PBEsol against r²SCAN": {"on_each_member's_sign": {"agree": 3, "disagree": 0}, "on_each_pair's_order": {"agree": 3, "disagree": 0}, "mean_difference": -0.0867, "mean_absolute_difference_as_percent_of_the_mean_size": 19.3, "mean_absolute_difference_in_changes_between_members_as_percent_of_their_mean_size": 3.7}}}, {"quantity": "shift from the substrate's own line, of a surface atom that the species has changed, in eV", "methods_and_checks": ["Plane-wave PAW DFT in VASP 6.6.1, as the difference of total energies with and without a core hole, corrected on a surface for the hole's periodic images. Each functional takes the same structure, which r²SCAN+rVV10 in our DFT code relaxed, mostly from a learned potential's proposal. Each element's binding energies are tied to one measured line, so the functionals' agreement on their size shows little, and it's their changes between members that test them. The runs have a frozen core, and on our test molecules r²SCAN's 2p shifts of Al, Si, P and S were on average 6 to 7% larger than all-electron PySCF's, by up to 0.6 eV, and some metals' were off by as large a share or more. A small shift whose initial- and final-state parts nearly cancel can be off by a larger one. A member with unlike atoms of an element gives the sort that its note names. Unless the quantity names an element, that atom can be of another element from one member to the next, as the one that binds comes first. Outside metals each face has its own zero, its vacuum level, so a change of binding energy between faces includes that of their potentials, and spectra wouldn't show it as it stands. Members can differ in their site and coverage, and their own records have the known errors."], "members": [{"member": "amorphous SiO₂ with 4.1 Si–CH₃ per nm²", "note": "2p3/2 of surface Si bonded to 4 O, and to O of the species; its sort is unchecked against measurements", "r²SCAN": 0.31, "HSE06": 0.32, "PBEsol": 0.26}, {"member": "amorphous SiO₂ with 4.1 OH per nm²", "note": "2p3/2 of surface Si bonded to 4 O, and to O of the species; its sort is unchecked against measurements", "r²SCAN": 0.44, "HSE06": 0.45, "PBEsol": 0.42}, {"member": "dried amorphous SiO₂, with strained, exposed Si and 1.4 free OH per nm²", "note": "2p3/2 of surface Si bonded to 4 O, and to O of the species; its sort is unchecked against measurements", "r²SCAN": 0.23, "HSE06": 0.25, "PBEsol": 0.22}], "agreement": {"margin": 0.1, "all methods": {"on_each_member's_sign": {"agree": 3, "disagree": 0}, "on_each_pair's_order": {"agree": 2, "disagree": 0, "too_close_to_tell": 1}}, "HSE06 against r²SCAN": {"on_each_member's_sign": {"agree": 3, "disagree": 0}, "on_each_pair's_order": {"agree": 2, "disagree": 0, "too_close_to_tell": 1}, "mean_difference": 0.0133, "mean_absolute_difference_as_percent_of_the_mean_size": 4.1, "mean_absolute_difference_in_changes_between_members_as_percent_of_their_mean_size": 4.8}, "PBEsol against r²SCAN": {"on_each_member's_sign": {"agree": 3, "disagree": 0}, "on_each_pair's_order": {"agree": 2, "disagree": 0, "too_close_to_tell": 1}, "mean_difference": -0.0267, "mean_absolute_difference_as_percent_of_the_mean_size": 8.2, "mean_absolute_difference_in_changes_between_members_as_percent_of_their_mean_size": 19.0}}}]}